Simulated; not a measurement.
{"formula": "C4H5N3O2", "space_group": "P2_1/c", "property": "band gap", "method": {"name": "HSE06, without phonons or spin–orbit coupling, but for the values that name the coupling", "program": "dft", "known_error": "In our tests on crystals of molecules or rare-gas atoms, HSE06's gap was 2 to 4.6 eV narrower than our G₀W₀'s and 3.8 narrower than one measured band gap, though 0.3 above one edge of absorption."}, "caution": "The crystal's structure or ground state is in some doubt; see the notes after the results.", "values": {"band_gap_eV": 5.18, "gap_type": "direct", "valence_top_at": "Γ", "conduction_bottom_at": "Γ", "least_direct_gap_eV": 5.18, "band_gap_with_spin_orbit_eV": 5.18}, "structure": {"cell": {"a": 3.772, "b": 17.745, "c": 8.123, "beta": 102.48}, "sites": [["C", "4e", -0.0019, 0.0982, 0.2643], ["C", "4e", 0.031, 0.0336, 0.7411], ["C", "4e", 0.17, 0.3349, 0.8554], ["C", "4e", 0.2801, 0.2208, 0.9139], ["H", "4e", -0.0096, 0.036, 0.8701], ["H", "4e", 0.1119, 0.579, 0.8353], ["H", "4e", 0.3195, 0.035, 0.7415], ["H", "4e", 0.2927, 0.7513, 0.8703], ["H", "4e", 0.2854, 0.1601, 0.9182], ["O", "4e", 0.127, 0.0346, 0.3397], ["O", "4e", 0.2347, 0.6026, 0.3649], ["N", "4e", 0.0652, 0.2358, 0.3025], ["N", "4e", 0.4352, 0.1631, 0.4924], ["N", "4e", 0.4996, 0.7362, 0.9732]], "relaxed_in": "r²SCAN+rVV10", "starting_structure": "a measured one from the Crystallography Open Database"}, "ground_state": {"method": "r²SCAN+rVV10", "program": "dft", "energy_above_hull_meV_per_atom": 243, "band_gap_eV": 4.23, "magnetic_order": "none"}, "notes_on_the_results": {"notes": ["Spin–orbit coupling doesn't change the gap in r²SCAN on this structure, and so is taken not to change HSE06's.", "The remaining notes are on the crystal's structure and ground state.", "Its volume ends 8% smaller than in the measured structure from which it began. The calculation leaves out thermal and zero-point expansion.", "Another structure of this formula, a measured one (COD 2007009) in space group P2_1, made of separate C₄H₅O₂N₃ molecules whose atoms are bonded differently, lies 75 meV per atom below the crystal."]}, "run_times": {"this_property": ["HSE06 single point with band energies (56 atoms, 12 k-points, bands at 6 k-points): 49 s on 16 vCPUs (Intel Xeon).", "r²SCAN single point, 2 runs (56 atoms): 11 s (20 k-points) and 33 s (88 k-points) on 16 vCPUs (Intel Xeon).", "r²SCAN single point with band energies, 2 runs (56 atoms, 20 k-points): 12 s (bands at 5 k-points) and 35 s (bands at 59 k-points) on 16 vCPUs (Intel Xeon).", "r²SCAN+SOC single point with band energies (56 atoms, 20 k-points, with a search for the band edges over many further k-points): 20 s on 16 vCPUs (Intel Xeon).", "Together these used 43 vCPU-minutes.", "Of these, the runs added for a study of the band edges with spin–orbit coupling (methods run: r²SCAN, r²SCAN+SOC) used 30 vCPU-minutes.", "A calculation may also rest on runs that weren't added for it."]}}